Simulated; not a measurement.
{"formula": "La2CuAg3", "space_group": "Fmmm", "property": "electric field gradients and quadrupole couplings", "method": {"name": "r²SCAN", "program": "dft", "known_error": "In our tests on 74 crystals, 83 quadrupole couplings of various elements lay typically 10% from the measured ones, and within 25% four times in five, though small ones can be far off."}, "notes": ["The gradients are for atoms at rest. Vzz is the tensor's principal value of largest size. A coupling is the size of eQVzz/h, for the isotope's tabulated quadrupole moment Q (Stone, IAEA, INDC(NDS)-0833, 2021). A site's number counts its element's sites in the structure's order."], "caution": "Some of these results are doubtful; see the notes after them.", "structure": {"cell": {"a": 7.604, "b": 9.325, "c": 16.161}, "sites": [["La", "8f", 0.25, 0.25, 0.25], ["La", "8g", 0.25, 0, 0], ["Cu", "8i", 0, 0, 0.1666], ["Ag", "8i", 0, 0, 0.3287], ["Ag", "16m", 0, 0.243, 0.0854]], "relaxed_in": "r²SCAN", "starting_structure": "a calculated one from the Alexandria database"}, "values": {"sites": {"La1": {"Vzz_1e21_V_per_m2": 3.45, "asymmetry": 0.09, "isotope": "139La", "quadrupole_coupling_size_MHz": 17.2, "highest_NQR_line_MHz": 3.68}, "La2": {"Vzz_1e21_V_per_m2": 3.9, "asymmetry": 0.07, "isotope": "139La", "quadrupole_coupling_size_MHz": 19.4, "highest_NQR_line_MHz": 4.16}, "Cu": {"Vzz_1e21_V_per_m2": 5.51, "asymmetry": 0.01, "Vzz_axis": "along a", "isotope": "63Cu", "quadrupole_coupling_size_MHz": 29.3, "highest_NQR_line_MHz": 14.6}, "Ag1": {"Vzz_1e21_V_per_m2": 10.9, "asymmetry": 0.23}, "Ag2": {"Vzz_1e21_V_per_m2": 11.1, "asymmetry": 0.2}}}, "ground_state": {"method": "r²SCAN", "program": "dft", "energy_above_hull_meV_per_atom": 24, "magnetic_order": "none"}, "notes_on_the_results": {"notes": ["By Löwdin's projections, Cu's d orbitals hold 9.76 electrons, and dxy + dx²−y² − (dxz + dyz)/2 − dz² is −0.01, with z along the axis of Vzz. These counts move charge from anions to cations, so they compare only between sites with like neighbours, and to about 0.03 electron. A positive imbalance makes Vzz more positive, but uneven p orbitals, which aren't counted, often outweigh it.", "At La1, La2, Ag1 and Ag2, a coarser mesh of k-points may change the gradient by up to a quarter, or by 0.04 × 10²¹ V/m² where it is small."]}, "run_times": {"this_property": ["r²SCAN single point with electric field gradients (12 atoms, 720 k-points): 39 s on 16 vCPUs (Intel Xeon).", "r²SCAN single point with electric field gradients (12 atoms, 297 k-points): 47 s on 4 vCPUs (Intel Xeon).", "r²SCAN single point (12 atoms, 297 k-points): 1.7 min on 4 vCPUs (Intel Xeon).", "Together these used 20 vCPU-minutes."]}}